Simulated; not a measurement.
{"formula": "Sc2Al3Ge2", "space_group": "C2/m", "property": "relaxed structure and formation energy", "method": {"name": "r²SCAN", "program": "dft", "known_error": "On alloys and other crystals with few anions or none in our tests, it missed measured formation enthalpies by 0.05 eV per atom and volumes by 1.5% on average. Its competing phases and elements may have used any of our builds. Put on one zero, their energies agreed within 0.13 meV per atom in nine of ten, but about one magnetic run in fifty ended in another state."}, "notes": ["A learned potential took the relaxation's first steps, and DFT finished it. No distortion of lower symmetry was looked for, except any that an order of spins or orbitals brings, so the crystal may be unstable against one.", "The hull is built from a list of measured and predicted phases of these elements, in the same method. Most of those were relaxed by a learned potential and then loosely by DFT, which in a few left the potential's cell as it was.", "In our tests the cohesive energies of 22 transition metals missed by 0.4 eV per atom on average, and a compound carries its elements' errors in proportion.", "The states at the Fermi level are averaged over about 0.1 eV.", "A label such as Al1 counts that element's sites, in the structure's order.", "The formation energy is relative to hcp Sc (ferromagnetic in r²SCAN, unlike the real metal; the moments lower that metal by about 40 meV per Sc atom), fcc Al and diamond Ge.", "Our list of phases has no other structure of this formula, so none was compared."], "structure": {"cell": {"a": 9.744, "b": 3.941, "c": 6.482, "beta": 98.06}, "sites": [["Sc", "4i", 0.3878, 0, 0.687], ["Al", "2a", 0, 0, 0], ["Al", "4i", 0.3028, 0, 0.1272], ["Ge", "4i", 0.1043, 0, 0.6341]], "relaxed_in": "r²SCAN", "before_relaxation": {"source": "a calculated one from the Alexandria database", "space_group": "C2/m", "cell": {"a": 9.807, "b": 3.961, "c": 6.515, "beta": 97.88}, "sites": [["Sc", "4i", 0.3893, 0, 0.6886], ["Al", "2a", 0, 0, 0], ["Al", "4i", 0.3018, 0, 0.128], ["Ge", "4i", 0.1063, 0, 0.6319]]}}, "values": {"formation_energy_eV_per_atom": -0.518, "energy_above_hull_meV_per_atom": 30, "cohesive_energy_eV_per_atom": 4.32, "band_gap_eV": 0.0, "states_at_fermi_level_per_eV_per_atom": 0.31, "unenhanced_sommerfeld_coefficient_mJ_per_K2_per_mol_of_atoms": 0.73, "density_g_per_cm3": 4.26, "volume_Å3_per_atom": 17.61, "magnetic_order": "none", "dimensions_of_bonding": 3, "is_polar": false, "nearest_neighbours_Å": {"Ge–Ge": 2.48, "Al–Ge": 2.59, "Sc–Ge": 2.74}, "neighbours": {"Sc": "5 Ge (1 at 2.74, 2 at 2.88 and 2 at 2.94 Å), 6 Al at 2.93 to 3.09 Å and 1 Sc at 3.49 Å", "Al1": "2 Ge at 2.71 Å, 4 Sc at 2.93 Å and 6 Al at 2.95 Å [cuboctahedron]", "Al2": "2 Ge at 2.59 Å, 5 Al (2 at 2.68 and 3 at 2.95 Å) and 4 Sc (2 at 3.07, 1 at 3.08 and 1 at 3.09 Å)", "Ge": "1 Ge at 2.48 Å, 3 Al (2 at 2.59 and 1 at 2.71 Å) and 5 Sc (1 at 2.74, 2 at 2.88 and 2 at 2.94 Å)"}, "lowest_mixture_of_other_formulas": [{"formula": "ScAlGe", "space_group": "Cmcm", "share_of_atoms": 0.643, "formation_energy_eV_per_atom": -0.639, "structure_is_from": "the Materials Project"}, {"formula": "ScAl3", "space_group": "Pm-3m", "share_of_atoms": 0.191, "formation_energy_eV_per_atom": -0.481, "structure_is_from": "the Materials Project"}, {"formula": "ScAl3Ge3", "space_group": "R-3", "share_of_atoms": 0.167, "formation_energy_eV_per_atom": -0.28, "structure_is_by_analogy": true}], "energy_above_that_mixture_meV_per_atom": 30}, "notes_on_the_results": {"notes": ["The relaxed crystal is itself among the listed phases, one from Alexandria.", "No moments survive from a start with parallel spins."]}, "run_times": {"relaxation_and_ground_state": ["The learned potential PET-MAD, first guess at the structure, which DFT may not use (7 atoms): 11 s on 4 vCPUs (Intel Xeon).", "r²SCAN single point, 3 runs (7 atoms): from 6 s (72 k-points, spin-polarised) to 9 s (288 k-points, spin-polarised, light settings) on 4 vCPUs (AMD EPYC), summing to 21 s.", "r²SCAN single point (7 atoms, 784 k-points): 10 s on 16 vCPUs (Intel Xeon).", "r²SCAN relaxation (7 atoms, 300 k-points, 6 steps): 5 s on 16 vCPUs (AMD EPYC).", "r²SCAN single point with band energies (7 atoms, 360 k-points, bands at 465 k-points): 8 s on 16 vCPUs (AMD EPYC).", "Together these used 8.3 vCPU-minutes."]}}